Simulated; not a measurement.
{"material": "amorphous Hf₆₆Al₂₂Zr₁₂ oxide", "family": "amorphous high-κ oxides", "design": {"base": "Hf", "second": "Zr", "second_percent": 12, "third": "Al", "third_percent": 22, "fourth": null, "fourth_percent": 0, "nitrogen": 0}, "nominal_atomic_percent": {"Al": 7.61, "Hf": 22.84, "O": 65.4, "Zr": 4.15}, "method": "One cell of this glass, which learned potentials quenched from the melt and DFT then relaxed. One cell's values scatter about the glass's. Springs kept the hot anions from pairing. So fast a quench leaves more disorder than a real glass has, and the composition may really crystallise or unmix. VASP then calculated the cells in r²SCAN+rVV10 at one k-point, without spin. A cell counts as relaxed if no force is over 0.15 eV/Å. A learned potential proposes how the ions follow a strain or a field, and directions in which it slides are pinned. That can leave one cell's modulus a fifth too high. The moduli are Voigt's averages, an upper bound. Neighbours are counted within 1.32 times the cation's usual distance to its three nearest anions, and their means are over the cations. The mean bond length averages each kind of bond's median. The formation energy is from the elements' crystals and molecules, whose runs had their own cutoff and k-meshes, with no correction. The electrons' responses are plain r²SCAN's. The spectrum is of independent electrons on a finer mesh, with the empty bands raised by HSE06's shift. Tauc's line is fitted where α is 30,000 to 200,000 per cm, and no gap is given where it ends well below the cells' lowest transitions. The index is at 633 nm, from ε∞ in a finite field, with that spectrum's dispersion.", "check_against_measurements": {"summary": "Against measurements on dense films and bulk glasses of oxides and oxynitrides, this method's mean error, and its root-mean-square error in a change, were: density 1% low and 5% (45 cases); Young's modulus 18% low and 21% (29 cases); index 1% high and 3% (34 cases); dielectric constant κ 3% low and 37% (76 cases); Tauc gap 13% low and 23% (31 cases, and 1 with no value). Over amorphous materials of all sorts, they were 1% high and 2% for 50 bond lengths, and 1% high and 13% for 53 coordination numbers. No formation energy or thermal conductivity was compared.", "properties": {"density": {"bar": "met", "least_change_taken_as_resolved": "12%"}, "Young's modulus": {"bar": "missed, with an error in a change of 21% (23% among films), against a bar of 11% and 64% for predicting no change", "least_change_taken_as_resolved": "26%"}, "refractive index": {"bar": "missed, with an error in a change of 4.1% among films, against a bar of 3.5% and 19% for predicting no change", "least_change_taken_as_resolved": "7%"}, "dielectric constant κ": {"bar": "missed, with an error in a change of 37% (45% among films), against a bar of 15% and 90% for predicting no change", "least_change_taken_as_resolved": "57%"}, "Tauc gap": {"bar": "missed, with an error in a change of 23%, against a bar of 9% and 39% for predicting no change", "least_change_taken_as_resolved": "26%"}, "mean bond length": {"bar": "missed, with an error in a change of 2.7% among films, against a bar of 2% and 22% for predicting no change", "least_change_taken_as_resolved": "4%"}, "mean coordination number": {"bar": "missed, with an error in a change of 13% (15% among films), against a bar of 10% and 69% for predicting no change", "least_change_taken_as_resolved": "17%"}}}, "atoms_in_the_cell": {"Al": 8, "Hf": 23, "O": 66, "Zr": 4}, "density_g_per_cm3": 7.939, "youngs_modulus_gpa": 128.531, "mean_coordination": 6.029, "mean_bond_length_angstrom": 2.058, "formation_energy_ev_per_atom": -3.599, "bulk_modulus_gpa": 134.937, "shear_modulus_gpa": 47.915, "failures": [], "structure_from_the_learned_potential": {"cubic_cell_side_angstrom": 10.652, "positions_angstrom": {"Al": [[8.445, 10.54, 0.427], [9.532, 3.226, 1.416], [5.281, 3.832, 2.234], [0.288, 6.6, 1.17], [3.596, 9.105, 4.357], [7.446, 7.714, 0.015], [6.517, 1.452, 1.197], [2.302, 4.422, 5.632]], "Hf": [[8.689, 7.991, 2.868], [6.006, 10.019, 8.996], [9.05, 5.464, 9.821], [3.0, 0.004, 7.566], [6.447, 6.65, 4.564], [3.309, 0.617, 1.795], [0.564, 8.529, 5.725], [5.25, 5.271, 9.886], [5.527, 8.867, 1.856], [8.967, 1.301, 3.591], [1.944, 4.147, 0.811], [5.461, 4.203, 6.645], [4.165, 2.356, 9.708], [0.602, 9.523, 2.077], [7.981, 9.413, 5.789], [1.051, 6.147, 8.347], [8.84, 5.788, 6.693], [5.308, 1.085, 4.533], [10.281, 9.083, 8.896], [3.68, 7.269, 7.12], [3.48, 5.81, 3.315], [10.213, 5.215, 3.892], [0.938, 1.306, 9.932]], "O": [[9.268, 9.629, 1.79], [5.707, 3.609, 0.517], [2.875, 6.88, 9.108], [6.973, 5.056, 5.77], [2.577, 7.997, 5.415], [8.176, 2.271, 7.028], [0.91, 8.185, 0.366], [6.843, 9.9, 7.295], [4.717, 0.808, 8.477], [2.722, 2.218, 0.536], [3.308, 4.303, 9.931], [9.981, 0.051, 10.163], [4.871, 1.054, 0.526], [2.325, 5.558, 6.956], [3.993, 4.76, 5.218], [2.477, 1.832, 8.582], [3.5, 4.109, 2.213], [7.183, 0.974, 9.96], [7.322, 0.537, 4.62], [9.539, 4.254, 5.518], [3.658, 9.302, 1.047], [1.653, 5.153, 4.152], [9.646, 9.215, 4.432], [5.796, 8.568, 10.384], [2.155, 6.233, 1.615], [9.679, 9.442, 7.034], [0.171, 0.752, 2.986], [7.042, 7.572, 1.74], [8.432, 6.167, 3.717], [4.696, 10.248, 3.156], [4.577, 6.432, 0.714], [1.496, 10.483, 6.114], [10.44, 6.664, 5.594], [4.93, 5.77, 7.917], [9.174, 6.907, 0.645], [7.092, 6.16, 9.965], [6.858, 10.351, 1.501], [3.143, 1.643, 3.559], [5.134, 2.407, 5.922], [1.584, 0.101, 0.896], [8.212, 9.096, 9.84], [5.899, 2.242, 2.778], [8.42, 1.603, 1.496], [0.397, 2.77, 0.654], [7.813, 7.435, 6.147], [8.026, 4.661, 8.217], [8.598, 3.721, 10.641], [5.106, 7.384, 5.781], [7.041, 8.576, 4.014], [10.08, 1.44, 5.256], [1.144, 8.04, 7.625], [2.076, 9.768, 3.503], [4.068, 10.423, 5.592], [1.405, 10.209, 8.823], [10.584, 4.889, 1.882], [5.693, 3.383, 8.617], [4.3, 7.718, 3.29], [1.549, 2.846, 5.828], [10.088, 2.199, 8.745], [9.667, 6.975, 8.485], [0.075, 7.469, 2.778], [5.557, 5.294, 3.206], [4.101, 9.031, 8.094], [9.312, 3.244, 3.201], [10.511, 4.663, 7.786], [0.617, 5.514, 10.267]], "Zr": [[7.874, 2.64, 8.861], [10.185, 2.772, 6.801], [3.009, 7.604, 0.248], [1.449, 1.099, 4.58]]}}, "structure_relaxed_by_dft": {"cubic_cell_side_angstrom": 10.629, "positions_angstrom": {"Al": [[8.421, 10.516, 0.423], [9.498, 3.207, 1.42], [5.26, 3.83, 2.221], [0.285, 6.588, 1.159], [3.605, 9.089, 4.359], [7.407, 7.685, 0.023], [6.506, 1.431, 1.204], [2.316, 4.412, 5.602]], "Hf": [[8.681, 7.976, 2.85], [5.977, 9.984, 8.979], [9.011, 5.456, 9.813], [2.999, 0.017, 7.554], [6.428, 6.652, 4.545], [3.302, 0.614, 1.8], [0.555, 8.504, 5.744], [5.179, 5.291, 9.859], [5.51, 8.833, 1.869], [8.972, 1.228, 3.559], [1.925, 4.135, 0.817], [5.462, 4.199, 6.631], [4.163, 2.358, 9.698], [0.615, 9.518, 2.065], [7.978, 9.402, 5.782], [1.057, 6.095, 8.334], [8.814, 5.782, 6.673], [5.301, 1.095, 4.525], [10.28, 9.038, 8.918], [3.668, 7.25, 7.088], [3.462, 5.815, 3.286], [10.178, 5.162, 3.892], [0.937, 1.308, 9.902]], "O": [[9.245, 9.672, 1.832], [5.644, 3.629, 0.497], [2.916, 6.818, 9.085], [6.959, 5.06, 5.747], [2.563, 7.976, 5.384], [8.134, 2.279, 7.003], [0.878, 8.161, 0.288], [6.839, 9.887, 7.291], [4.708, 0.811, 8.475], [2.711, 2.215, 0.542], [3.264, 4.298, 9.902], [9.969, 0.041, 10.159], [4.866, 1.048, 0.535], [2.334, 5.535, 6.931], [4.004, 4.789, 5.198], [2.466, 1.842, 8.555], [3.481, 4.103, 2.209], [7.167, 0.963, 9.942], [7.314, 0.531, 4.612], [9.488, 4.223, 5.512], [3.65, 9.282, 1.061], [1.646, 5.133, 4.126], [9.644, 9.213, 4.427], [5.769, 8.529, 10.367], [2.13, 6.24, 1.599], [9.669, 9.397, 7.041], [0.23, 0.768, 2.958], [7.025, 7.54, 1.746], [8.431, 6.159, 3.712], [4.701, 10.224, 3.17], [4.543, 6.439, 0.753], [1.49, 10.442, 6.097], [10.42, 6.634, 5.573], [4.944, 5.776, 7.874], [9.144, 6.908, 0.663], [7.051, 6.131, 9.953], [6.846, 10.314, 1.495], [3.172, 1.656, 3.563], [5.079, 2.408, 5.919], [1.602, 0.087, 0.854], [8.196, 9.059, 9.837], [5.884, 2.244, 2.766], [8.396, 1.6, 1.49], [0.385, 2.75, 0.662], [7.803, 7.429, 6.124], [8.013, 4.653, 8.202], [8.565, 3.711, 10.629], [5.111, 7.436, 5.773], [7.042, 8.565, 3.995], [10.062, 1.408, 5.232], [1.174, 7.994, 7.629], [2.116, 9.769, 3.459], [4.05, 10.411, 5.594], [1.398, 10.192, 8.789], [10.543, 4.884, 1.877], [5.662, 3.398, 8.6], [4.312, 7.703, 3.305], [1.55, 2.844, 5.807], [10.042, 2.177, 8.728], [9.657, 6.937, 8.464], [0.097, 7.504, 2.737], [5.54, 5.289, 3.186], [4.082, 9.012, 8.095], [9.319, 3.198, 3.204], [10.488, 4.629, 7.758], [0.598, 5.49, 10.252]], "Zr": [[7.843, 2.636, 8.847], [10.152, 2.748, 6.776], [2.99, 7.61, 0.221], [1.471, 1.097, 4.575]]}}, "run_times": ["melt and quench on the learned potential PET-MAD-S 1.6 (with VASP's single points, to correct its pressure), 6 runs (99 to 101 atoms): 5,763 to 11,593 s each on 4 vCPUs (AMD EPYC, Intel Xeon).", "r²SCAN+rVV10 relaxation in VASP, 6 runs (99 to 101 atoms): 258 to 890 s each on 16 vCPUs (AMD EPYC, Intel Xeon).", "r²SCAN response to a field in VASP, 4 runs (99 to 101 atoms): 1,729 to 2,368 s each on 16 vCPUs (AMD EPYC).", "r²SCAN+rVV10 force constants in VASP, 4 runs (99 to 101 atoms): 467 to 917 s each on 16 vCPUs (AMD EPYC, Intel Xeon).", "r²SCAN+rVV10 elastic constants in VASP, 6 runs (99 to 101 atoms): 798 to 2,097 s each on 16 vCPUs (AMD EPYC, Intel Xeon).", "HSE06 levels in VASP, 4 runs (99 to 101 atoms): 241 to 358 s each on 16 vCPUs (AMD EPYC).", "r²SCAN optical spectrum in VASP, 4 runs (99 to 101 atoms): 545 to 982 s each on 16 vCPUs (AMD EPYC, Intel Xeon)."]}